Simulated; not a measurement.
{"formula": "Ca2Pd3AgSb4", "space_group": "P-4m2", "property": "electric field gradients and quadrupole couplings", "method": {"name": "r²SCAN", "program": "our DFT code", "known_error": "In our tests on 74 crystals, 83 quadrupole couplings of various elements lay typically 10% from the measured ones, and within 25% four times in five, though small ones can be far off."}, "notes": ["The gradients are for atoms at rest. Vzz is the tensor's principal value of largest size. A coupling is the size of eQVzz/h, for the isotope's tabulated quadrupole moment Q (Stone, IAEA, INDC(NDS)-0833, 2021). A site's number counts its element's sites in the structure's order.", "Spin–orbit coupling is left out, which can move the gradients at and beside Sb. In our tests it moved some heavy elements' by next to nothing, and Bi's in Bi₂Se₃ by over half."], "caution": "Some of these results are doubtful; see the notes after them.", "structure": {"cell": {"a": 4.535, "c": 11.232}, "sites": [["Ca", "2g", 0, 0.5, 0.2392], ["Pd", "1a", 0, 0, 0], ["Pd", "2g", 0, 0.5, 0.6299], ["Ag", "1b", 0.5, 0.5, 0], ["Sb", "1c", 0.5, 0.5, 0.5], ["Sb", "1d", 0, 0, 0.5], ["Sb", "2g", 0, 0.5, 0.861]], "relaxed_in": "r²SCAN", "starting_structure": "a calculated one from the Alexandria database"}, "values": {"sites": {"Ca": {"Vzz_1e21_V_per_m2": 0.9, "asymmetry": 0.25, "isotope": "43Ca", "quadrupole_coupling_size_MHz": 0.888, "highest_NQR_line_MHz": 0.189}, "Pd1": {"Vzz_1e21_V_per_m2": null}, "Pd2": {"Vzz_1e21_V_per_m2": -4.08, "asymmetry": 0.07, "isotope": "105Pd", "quadrupole_coupling_size_MHz": 65.1, "highest_NQR_line_MHz": 19.5}, "Ag": {"Vzz_1e21_V_per_m2": -0.67, "asymmetry": 0.0}, "Sb1": {"Vzz_1e21_V_per_m2": -18.3, "asymmetry": 0.0, "Vzz_axis": "along c", "isotope": "121Sb", "quadrupole_coupling_size_MHz": 240, "highest_NQR_line_MHz": 71.9}, "Sb2": {"Vzz_1e21_V_per_m2": -17.5, "asymmetry": 0.0, "Vzz_axis": "along c", "isotope": "121Sb", "quadrupole_coupling_size_MHz": 229, "highest_NQR_line_MHz": 68.8}, "Sb3": {"Vzz_1e21_V_per_m2": 1.5, "asymmetry": 0.98, "isotope": "121Sb", "quadrupole_coupling_size_MHz": 19.7, "highest_NQR_line_MHz": 5.23}}}, "ground_state": {"method": "r²SCAN", "program": "our DFT code", "energy_above_hull_meV_per_atom": 53, "magnetic_order": "none"}, "notes_on_the_results": {"notes": ["In 10²¹ V/m², Vzz comes out as −0.08 (asymmetry 0.00) at Pd1. That isn't given as a value, since it changes much with the k-points.", "At Sb3, a coarser mesh of k-points changes the gradient by 20%.", "By Löwdin's projections, Sb1's p orbital along the axis of Vzz holds 1.32 electrons, and the two across it 1.05 each on average; Sb2's p orbital along the axis of Vzz holds 1.32 electrons, and the two across it 1.05 each on average; Sb3's p orbital along the axis of Vzz holds 1.29 electrons, and the two across it 1.30 each on average. These counts move charge from anions to cations, so they compare only between sites with like neighbours, and to about 0.03 electron. In our tests such counts followed large changes of a gradient, but not always those of about 10%.", "The gradient at Pd2 is what is left of large parts that cancel. In our repeats of gradients over 0.3 × 10²¹ V/m² that passed our other checks, our DFT code's and VASP's sizes differed by over a quarter at 3 of 36 sites of Pd and 12 of 55 of Pt.", "At Ca, Pd2 and Ag, a coarser mesh of k-points may change the gradient by up to a quarter, or by 0.04 × 10²¹ V/m² where it is small.", "Where the asymmetry is near 1, Vzz's sign and axis say little."]}, "run_times": {"this_property": ["Our DFT code, r²SCAN single point with electric field gradients (10 atoms, 1,620 k-points): 32 s on 16 vCPUs (AMD EPYC).", "Our DFT code, r²SCAN single point with electric field gradients (10 atoms, 784 k-points): 69 s on 4 vCPUs (AMD EPYC).", "Our DFT code, r²SCAN single point (10 atoms, 384 k-points): 61 s on 4 vCPUs (AMD EPYC).", "Together these used 17 vCPU-minutes."]}}